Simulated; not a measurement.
{"property": "migration barrier of a dopant or an impurity", "host": "WS2", "host_structure": "bulk 2H", "guest": "Si", "defect": "interstitial Si", "charge": 0, "unpaired_electrons": 0, "choice_of_charge": "A rough first look in r²SCAN tried the charges +4, +2 and 0, and set aside +4, for which it had no lowest form that held its carriers. This one was taken as the lowest of the rest over part of the gap. It needn't be the stable one at a given Fermi level.", "definition": "The highest point of the lowest path that was found on which the guest can travel without end in at least one direction, counted from the defect's lowest form (a form is a relaxed local minimum), at a fixed charge and spin. As for diffusion in equilibrium, the path needn't pass through that form, though a guest that starts there has to get out of it first. The guest may take a host atom's site while that atom stays beside it (within 3.3 Å for the lowest form, unless the path has a lower one, and about 4.7 Å on the way, or 0.3 Å more in the larger cell). It leaves out the energy to form the defect, and any trapping at others.", "method": "Plane-wave PAW DFT in our DFT code, on the host's measured lattice (Schutte et al., 1987, doi:10.1016/0022-4596(87)90057-0), with the supercell fixed and all atoms free, but for one far atom in each layer, whose two coordinates along the layer were fixed to keep the layers in register. Forms were relaxed from many starts and joined by climbing-image elastic bands, in r²SCAN at 420 eV, in 72 sites with one mean-value k-point. The search then went on from its low forms and hops in 192 sites with one mean-value k-point. In all it took 223 relaxations and 190 bands in r²SCAN. r²SCAN's barrier is from single points on the deciding structures, at 520 eV with 2×2×2 k-points. HSE06's adds to each of those the change from r²SCAN to HSE06 in the 72-site cell, where both relaxed the forms and the bands. HSE06 had no search of its own. The barrier has no spin polarisation. Single points at 420 eV, with the searches' k-points, then tested the lowest form and the highest saddle against r²SCAN's triplet and, if that lay under 2.5 eV above, against a start with opposite spins. Warnings about magnetism can come from those. There is no zero-point, thermal, spin–orbit or added dispersion term.", "known_errors": "Against measured barriers of interstitials, r²SCAN missed 13 in covalent semiconductors, mostly silicon, by 0.11 eV on average (at worst 0.75 too low); 5 of H, Li and He in TiO₂, SnO₂ and In₂O₃ by 0.42 eV on average (at worst 1.15 too low); and 10 loosely measured ones, most in nitrides, by 0.43 eV on average (at worst 1.15 too low). HSE06 did about as well. None was of a halogen or in HfO₂, ZrO₂ or Al₂O₃, and a measured barrier can include trapping or be along a harder direction. The search can miss a lower form or path. A second one, with other random starts and twice the effort, moved 3 of 97 barriers by over 0.1 eV. VASP, on the same structures, came within 0.02 eV of 18 r²SCAN barriers of closed-shell defects in hosts with a gap, on average, and 0.11 at worst.", "migration_barrier_eV": {"r2SCAN": 0.69, "HSE06": 0.67}, "r2SCAN_barrier_is_for_travel": "within the (0 0 1) plane", "directions": {"about": "These are r²SCAN's as relaxed, and those by extent count from form A. Directions and planes are in the conventional cell, and stand for their equivalents, which together may span more dimensions than one path does. All but the lowest had a lighter search, and so are upper bounds.", "r2SCAN_barriers_by_extent_of_travel_eV": {"within the (0 0 1) plane": 0.72, "in all three dimensions": 2.66}}, "path": {"about": "Structures and energies here are r²SCAN's as relaxed, before the final single points, and energies count from form A. A letter stands for all of a form's copies by symmetry, and a hop may be taken either way. Up to five of the lowest forms are listed, with those on the path. Other atoms than those named may lie well off their sites.", "forms": {"A": {"r2SCAN_energy_eV": 0.0, "is": "Si between the sites. Nearest to the guest are 6 S at 2.37 to 2.38 Å."}, "B": {"r2SCAN_energy_eV": 0.39, "is": "Si between the sites. Nearest to the guest are 1 S at 2.07 Å, 1 S at 2.28 Å and 1 S at 2.50 Å."}, "C": {"r2SCAN_energy_eV": 0.48, "is": "Si 0.7 Å from a site of S, with a displaced S atom 1.9 Å from it. Nearest to the guest are 1 S at 1.95 Å and 2 W at 2.34 Å."}, "D": {"r2SCAN_energy_eV": 1.1, "is": "Si between the sites. Nearest to the guest are 2 S at 2.07 Å, 1 W at 2.25 Å and 1 S at 2.43 Å."}, "E": {"r2SCAN_energy_eV": 1.9, "is": "Si between the sites. Nearest to the guest are 3 W at 2.22 Å and 6 S at 2.39 to 2.41 Å."}}, "hops": [{"hop": 1, "between": ["B", "A"], "largest_moves": "Si by 1.0 Å and S by 1.0 Å", "r2SCAN_energies_along_it_eV": [0.39, 0.54, 0.72, 0.24, 0.01], "is_the_highest": true}, {"hop": 2, "between": ["B", "B"], "largest_moves": "Si by 1.9 Å", "r2SCAN_energies_along_it_eV": [0.39, 0.54, 0.69, 0.54, 0.39]}], "a_sequence_of_hops_that_repeats": [1, 2, 1], "at_the_highest_saddle": "Nearest to the guest are 5 S at 2.16 to 2.60 Å."}, "other_spins_with_energies_over_this_lowest_form": [{"unpaired_electrons": 2, "lowest_form_eV": {"r2SCAN": 0.11, "HSE06": 0.12}, "top_of_its_path_eV": {"r2SCAN": 0.97, "HSE06": 0.96}}], "r2SCAN_as_relaxed_by_sites_in_the_supercell_eV": {"72": 0.74, "192": 0.72, "72, for the larger cell's form and saddle": 0.65}, "structures": {"about": "The cells are the host's measured ones. The atoms are those within 4.5 Å of the guest, in Å from it, as r²SCAN relaxed them. The saddle needn't lie beside the lowest form.", "space_group": "P6_3/mmc (194)", "conventional_cell_ang": [[3.153, 0.0, 0.0], [-1.577, 2.731, 0.0], [0.0, 0.0, 12.323]], "supercell_ang": [[12.612, 0.0, 0.0], [-6.306, 10.922, 0.0], [0.0, 0.0, 24.646]], "lowest_form": ["Si 0.00 0.00 0.00", "S 0.00 -1.79 -1.55", "S 1.55 -0.89 1.56", "S 0.00 1.79 1.56", "S -1.55 0.90 -1.56", "S -1.56 -0.90 1.56", "S 1.56 0.90 -1.56", "W -1.58 -0.91 -3.14", "W 1.58 0.91 3.14", "W -0.01 -1.83 3.14", "W 1.59 -0.91 -3.14", "W 0.01 1.83 -3.14", "W -1.59 0.91 3.14", "S 0.00 -3.65 1.56", "S 3.16 -1.82 -1.56", "S 0.00 3.65 -1.56", "S -3.16 1.82 1.56", "S -3.16 -1.82 -1.57", "S 3.16 1.82 1.57"], "highest_saddle": ["Si 0.00 0.00 0.00", "S -1.83 -0.64 0.95", "S 1.78 -0.70 1.17", "S 0.15 2.03 1.20", "S 0.10 -1.64 -1.85", "S -1.48 1.11 -1.84", "S 1.69 1.11 -1.84", "W 0.14 -1.53 2.79", "W -1.49 1.08 2.74", "W 1.72 1.09 2.80", "S 0.11 -3.39 1.25", "W -1.48 -0.72 -3.40", "W 1.69 -0.72 -3.40", "S -3.08 2.04 1.22", "S -3.07 -1.64 -1.85", "W 0.11 2.01 -3.40", "S 3.29 2.03 1.26", "S 3.27 -1.63 -1.84", "S 0.10 3.84 -1.84", "W -3.08 -1.64 2.81"]}, "warnings_in_any_run_including_those_set_aside": {"cutoff_below_recommended": "The cutoff of 420 eV is below the recommended 500 eV.", "neb_end_point": "The last end point has a residual force of 0.0641 eV/Å, so the barrier from this end point is underestimated.", "changed_orbitals": "An atom's p, d or f electrons moved to other orbitals or atoms between two SCF runs.", "barrier_in_doubt": "The path is highest at an end point, so it has no barrier, to the accuracy of force_tolerance.", "neb_electronic_states": "The barrier may be based on energies from two different electronic states.", "lost_moment": "An atom or the cell lost its initial magnetic moment.", "changed_spin": "The magnetic moment of an atom or the cell changed by 0.1 Bohr magnetons between two SCF runs.", "gap_may_close": "The band gap may be spurious or overestimated because this calculation uses exact exchange with too few k-points."}, "run_times": ["a first look at one charge, with several r²SCAN relaxations side by side, in our DFT code (73 atoms): 308 s on 16 vCPUs (AMD EPYC).", "a stretch of the search, which is many r²SCAN relaxations and elastic bands, in our DFT code, 10 runs (73 to 193 atoms): 632 to 7,866 s each on 16 vCPUs (AMD EPYC).", "r²SCAN single point, in our DFT code, 6 runs (73 atoms): 11 to 23 s each on 16 vCPUs (AMD EPYC).", "r²SCAN single point, at the higher cutoff and on the finer mesh, in our DFT code, 6 runs (193 atoms): 218 to 620 s each on 16 vCPUs (AMD EPYC).", "relaxations in r²SCAN and then in HSE06, in our DFT code, 2 runs (73 atoms): 103 to 231 s each on 16 vCPUs (AMD EPYC).", "elastic bands in r²SCAN and then in HSE06, with their ends' relaxations, in our DFT code, 4 runs (73 atoms): 565 to 1,506 s each on 16 vCPUs (AMD EPYC).", "HSE06 single point, in our DFT code, 2 runs (73 atoms): 85 to 140 s each on 16 vCPUs (AMD EPYC).", "r²SCAN single points that test a closed shell against spin-polarised states, in our DFT code (193 atoms): 579 s on 16 vCPUs (AMD EPYC).", "r²SCAN and HSE06 single points that test a closed shell against spin-polarised states, in our DFT code, 2 runs (73 atoms): 475 to 514 s each on 16 vCPUs (AMD EPYC, Intel Xeon).", "a stretch of the search, which is many r²SCAN relaxations and elastic bands, in our DFT code, 3 runs (193 atoms): 3,618 to 10,278 s each on 32 vCPUs (AMD EPYC)."]}